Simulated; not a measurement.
{"subject": "Diffusion of one Sn adatom on bare WC(0001), ending in W", "series": ["Adatoms on bare WC(0001), ending in W, in which the adatom changes", "Sn adatoms on bare faces of compounds and semiconductors, in which the substrate changes"], "substrate": "The cell has W₄₈C₃₆ and one adatom, in 10.07 × 10.07 Å at 120°, and is 24.0 Å high. The slab was cut from the bulk crystal, with 7 atomic layers, and W outermost on both sides. The lowest 3 are held at the bulk's places. Its lattice constants are r²SCAN+rVV10's. The clean slab was relaxed in each semilocal method, also from one random shake, which found nothing lower by over 0.02 eV.", "method": {"r²SCAN+rVV10": "Plane-wave PAW in the DFT code, with a cutoff of 450 eV (the middle of a smooth one), 3 × 3 k-points centred on Γ, Gaussian smearing of 0.15 eV extrapolated to zero, and a dipole correction. Spin is collinear, with a free moment. Each site and saddle is converged to 0.03 eV/Å on DFT's own forces, and each saddle's DFT curvature along its path is negative or nearly zero, unless a doubt says otherwise. Forces had an SCF tolerance of 1e-6 eV an atom, which is looser than the default. Each energy had the default, and the program's search for lower electronic states.", "rev-vdW-DF2": "Converged in the same way in the same cell, with a cutoff of 420 eV. r²SCAN+rVV10's points didn't give its barriers, so it had a search of its own, from those paths.", "RPBE": "Converged in the same way in the same cell, with a cutoff of 420 eV. r²SCAN+rVV10's points didn't give its barriers, so it had a search of its own, from those paths.", "search": "The learned potential PET-MAD-S v1.6.0 and then PET-OMAD-S v1.0.0, corrected to this case's 22 r²SCAN+rVV10 points, proposed the structures. From 6 unlike places it found 1 site and traced 2 paths between sites. Exchange with the surface's atoms isn't covered. Every energy here is DFT's, but which sites a saddle joins, and the stability of each point in other directions, rest on that corrected potential.", "left_out": "The energies have no zero-point or thermal part, and no spin–orbit coupling. The cell is neutral, and the surface has no defects but those named."}, "known_errors": ["Against 87 measured barriers on flat faces, mostly of metals, r²SCAN+rVV10's median error is 26% (0.08 eV), more often too high than too low, which misses our mark of 20%. Between cases that share an adatom or a substrate and differ by over 0.1 eV, it has the right order in 169 of 186 pairs, with a mean error of 47% of the mean difference. The measurements have errors too, and those of different laboratories sometimes differ severalfold. Only 9 of them aren't on metals (Ge(001), Si(001), TiO2(110), graphene), and there the median error is 31% (0.09 eV), or 26% in PBEsol.", "Against 26 measured adsorption energies of metal atoms, nearly all on metals, r²SCAN+rVV10's median error is 26% (0.53 eV; always guessing the measured median gives 15%), and it binds too strongly in 21. That misses our mark of 10%.", "A harder search from other starts, begun on another potential, was made for 19 random cases of this sort (4 slower ones, on the less symmetric faces above all, had not ended, and may do worse). It changed 1 of 18 barriers by over 0.03 eV (+0.12 eV), and 3 more had a value in only one of the searches. Rearranged structures are only met by chance, and it met one over 0.1 eV below the usual search's lowest in 4 of those cases. In one its lowest site was 0.1 eV (3%) lower.", "Thicker or wider slabs of this sort weren't tried with an adatom."], "meanings": "An adsorption energy is from the clean slab and the free atom, and is negative where the atom binds. A barrier for hopping is the highest saddle on the lowest route that was found from the adatom's lowest site to a copy of it, less that site's energy. A structure counts as rearranged, and not as a site, if an atom of the slab has left its place, or if the adatom lies over 2 Å below where it would touch the slab from above (by covalent radii).", "energies_eV": {"barrier for hopping, in the easiest direction": {"r²SCAN+rVV10": 0.179, "rev-vdW-DF2": 0.26, "RPBE": 0.21}, "adsorption energy": {"r²SCAN+rVV10": -4.196, "rev-vdW-DF2": -4.069, "RPBE": -3.413}}, "agreement_between_methods": ["The barrier for hopping spans 0.081 eV among these 3 methods, or 37% of their mean size.", "The adsorption energy spans 0.783 eV among these 3 methods, or 20% of their mean size.", "They agree on the sign of each energy that more than one of them gives."], "rates_per_second": {"about": "At 25, 100, 250 and 400 °C, for crossing one copy of that saddle from the site that its barrier counts from, by transition-state theory with no tunnelling or recrossing. Every method takes r²SCAN+rVV10's prefactors, which treat the adatom alone, on a held slab, as a quantum harmonic oscillator. The prefactors haven't been checked against measurements, and an error of 0.1 eV in a barrier changes a rate 49-fold at 25 °C and 5.6-fold at 400 °C.", "hopping, in the easiest direction": {"prefactor": "1.2e12, 1.2e12, 1.2e12, 1.2e12 (from vibrations of 1.1, 2.3 and 4.2 THz at the site, and 2.1 and 4.3 THz across the saddle)", "r²SCAN+rVV10": "1.1e9, 4.4e9, 2.2e10, 5.3e10", "rev-vdW-DF2": "4.7e7, 3.6e8, 3.6e9, 1.3e10", "RPBE": "3.3e8, 1.7e9, 1.1e10, 3.1e10", "fastest_over_slowest": "23, 12, 6, 4"}}, "routes_in_r²SCAN+rVV10": {"barrier for hopping, in the easiest direction": "Routes of this height span the whole plane. On the corrected potential one of them has 2 moves, of 0.7 and 2.2 Å, and advances by (-2.5, -1.5) Å."}, "sites_and_saddles_in_r²SCAN+rVV10": {"lowest site": {"nearest_neighbours_A": "2 W at 2.79, 1 W at 3.17", "height_over_the_clean_slab's_outermost_atom_A": 2.32, "most_displaced_atom_of_the_slab": "W, by 0.07 Å", "adatom's_Bader_charge_e": 0.0, "adatom's_Hirshfeld_moment_muB": 0.25, "cell's_moment_muB": 0.76, "change_in_the_work_function_eV": -0.14, "atoms_around_the_adatom_A": "Sn 0.00 0.00 0.00; W 1.13 -1.07 -2.31; W -1.50 0.45 -2.31; W 1.09 1.89 -2.31; C 0.23 0.41 -3.65; W -1.44 -2.48 -2.31"}, "saddle of the hop": {"energy_over_the_lowest_site_eV": 0.179, "nearest_neighbours_A": "1 W at 2.73, 2 W at 3.02", "height_over_the_clean_slab's_outermost_atom_A": 2.37, "most_displaced_atom_of_the_slab": "W, by 0.06 Å", "adatom's_Bader_charge_e": 0.03, "adatom's_Hirshfeld_moment_muB": 0.35, "cell's_moment_muB": 0.97, "change_in_the_work_function_eV": -0.24, "adatom's_rough_share_of_the_motion_along_the_path": 0.94, "atoms_around_the_adatom_A": "Sn 0.00 0.00 0.00; W -0.70 1.21 -2.35; W 1.87 -0.32 -2.35; W -0.66 -1.78 -2.35; W -3.20 -0.30 -2.36; W 1.86 2.62 -2.36; C -1.50 -0.30 -3.70; C 1.01 1.15 -3.70"}}, "in_the_other_searches": {"rev-vdW-DF2": {"lowest site": {"nearest_neighbours_A": "1 W at 2.81, 1 W at 2.82, 1 W at 3.05", "size_of_the_adatom's_moment_muB": 0.0}, "saddle of the easiest hop": {"nearest_neighbours_A": "1 W at 2.74, 2 W at 3.03", "size_of_the_adatom's_moment_muB": 0.0}}, "RPBE": {"lowest site": {"nearest_neighbours_A": "2 W at 2.84, 1 W at 3.15", "size_of_the_adatom's_moment_muB": 0.0}, "saddle of the easiest hop": {"nearest_neighbours_A": "1 W at 2.78, 2 W at 3.07", "size_of_the_adatom's_moment_muB": 0.22}}}, "clean_surface": {"work_function_eV": {"r²SCAN+rVV10": 5.18, "rev-vdW-DF2": 5.11, "RPBE": 4.81}, "top_layer's_d_band_centre_from_the_Fermi_level_eV": {"r²SCAN+rVV10": {"W": 0.45}}}, "free_atom": {"moment_muB": {"r²SCAN+rVV10": 2.0, "rev-vdW-DF2": 2.0, "RPBE": 2.0}, "has_fractional_occupations_in": ["rev-vdW-DF2"]}, "run_times": ["r²SCAN+rVV10 relaxation of a clean slab (84 atoms): 477 s on 16 vCPUs (Intel Xeon).", "search for sites and paths on the learned potential PET-MAD-S v1.6.0 (85 atoms): 45 s on 8 vCPUs (Intel Xeon).", "r²SCAN+rVV10 single points that steer the search in the DFT code, 3 runs (85 atoms): 10 to 19 s each on one H100.", "search for sites and paths on the learned potential PET-OMAD-S v1.0.0, corrected to the DFT points so far, 7 runs (85 atoms): 92 to 229 s each on 8 vCPUs (AMD EPYC, Intel Xeon).", "r²SCAN+rVV10 points that settle a minimum, and its search for lower states, in the DFT code (85 atoms): 123 s on one H100.", "r²SCAN+rVV10 points that settle a saddle, and its search for lower states, in the DFT code, 2 runs (85 atoms): 124 to 155 s each on one H100.", "r²SCAN+rVV10 single point of a clean slab, with the search for lower states, in the DFT code (84 atoms): 567 s on 16 vCPUs (AMD EPYC).", "r²SCAN+rVV10 states of a free atom in the DFT code (1 atoms): 148 s on 8 vCPUs (AMD EPYC).", "r²SCAN+rVV10 single points for the adatom's vibrations in the DFT code, 2 runs (85 atoms): 36 s each on one H100.", "rev-vdW-DF2 relaxation of a clean slab, 2 runs (84 atoms): 36 to 369 s each on 16 vCPUs (AMD EPYC).", "rev-vdW-DF2 single point of a clean slab, with the search for lower states, in the DFT code (84 atoms): 295 s on 16 vCPUs (AMD EPYC).", "rev-vdW-DF2 states of a free atom in the DFT code (1 atoms): 54 s on 8 vCPUs (AMD EPYC).", "rev-vdW-DF2 points that settle a minimum, and its search for lower states, in the DFT code (85 atoms): 51 s on one H100.", "rev-vdW-DF2 points that settle a saddle, and its search for lower states, in the DFT code (85 atoms): 60 s on one H100.", "rev-vdW-DF2 single points that steer the search in the DFT code (85 atoms): 25 s on one H100.", "RPBE relaxation of a clean slab, 2 runs (84 atoms): 22 to 275 s each on 16 vCPUs (AMD EPYC).", "RPBE single point of a clean slab, with the search for lower states, in the DFT code (84 atoms): 259 s on 16 vCPUs (AMD EPYC).", "RPBE states of a free atom in the DFT code (1 atoms): 39 s on 8 vCPUs (AMD EPYC).", "RPBE points that settle a minimum, and its search for lower states, in the DFT code (85 atoms): 63 s on one H100.", "RPBE points that settle a saddle, and its search for lower states, in the DFT code (85 atoms): 91 s on one H100.", "RPBE single points that steer the search in the DFT code (85 atoms): 14 s on one H100."]}